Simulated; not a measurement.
{"formula": "Bi2(SeO3)2(SeO4)", "space_group": "C2/c", "property": "point defect", "of": {"defect": "N on O's site", "site": ["O", "8f", 0.2053, 0.3995, 0.0185]}, "method": {"name": "HSE06 supercell at one k-point, with the atoms held where r²SCAN left them after a search in PBEsol, and corrected for its size", "program": "VASP 6.6.1, with our DFT code for the band gap and the permittivities, and pydefect 0.10.1 for the correction", "known_error": "Only two deep acceptors' levels were checked, which were 0.06 and 0.13 eV deeper than measured."}, "notes": ["Only the nearest neighbours are listed, so longer bonds may be left out.", "In such a compound of Bi, HSE06's gap may be too wide as well as too narrow, and the levels' depths err with it.", "The remaining notes are on the crystal's structure and ground state.", "With spin–orbit coupling a gap in r²SCAN is usually too narrow, so it needn't be nearer the real one than the gap without."], "caution": "Some of these results are doubtful; see the notes after them.", "values": {"host_band_gap_eV": 4.99, "stable_charges": null, "transition_levels": [{"charges": "+3/+2", "above_valence_band_eV": 1.44, "below_conduction_band_eV": 3.55}, {"charges": "+2/-1", "above_valence_band_eV": null, "below_conduction_band_eV": null}]}, "structure": {"cell": {"a": 15.994, "b": 7.568, "c": 8.089, "beta": 112.99}, "sites": [["Bi", "8f", 0.18, 0.1536, 0.1505], ["Se", "4e", 0, 0.8911, 0.25], ["Se", "8f", 0.1261, 0.4271, 0.4675], ["O", "8f", 0.0196, 0.2282, 0.9318], ["O", "8f", 0.0927, 0.0121, 0.305], ["O", "8f", 0.1294, 0.3747, 0.2654], ["O", "8f", 0.1914, 0.2711, 0.6112], ["O", "8f", 0.2053, 0.3995, 0.0185]], "relaxed_in": "r²SCAN", "starting_structure": "a measured one from the Crystallography Open Database"}, "ground_state": {"method": "r²SCAN", "program": "our DFT code", "energy_above_hull_meV_per_atom": 0, "magnetic_order": "none"}, "notes_on_the_results": {"notes": ["Charges from +3 to −1 were calculated, in a supercell of 90 atoms whose images lie 9.7 Å apart. There, at one mean-value k-point, away from Γ, VASP relaxed 16 defect structures with PBEsol, and then, with r²SCAN, the best at each charge that the defect held. A relaxation stops, often at its first step in the second functional, once it is predicted to gain under 4 meV more in the first or 8 meV in the second, and that gain is counted. One that runs out of steps may have up to 50 meV left. The size correction (after Kumagai and Oba) uses a static permittivity of 12 to 22 by axis. Of three sites it is on the one that is lowest at a charge of −1, by 0.03 and 0.20 eV in PBEsol. Its other charges were started only there, and on another site its levels may differ. Of the five sites that O has, only three were calculated.", "VASP then ran HSE06 on five of the defect's structures and on the perfect cell, with the atoms held. Those are the states that were stable in r²SCAN or might become so, and the hybrid hasn't tested any other charge. The valence-band top is the perfect cell's highest level, moved by r²SCAN's step from its k-point to the true top, and the gap of 5.0 eV is HSE06's by our DFT code. These values leave out spin–orbit coupling, which narrows the ground state's gap by 0.41 eV.", "The study in r²SCAN has these doubts. The closed shell at a charge of +1 came out unstable beside a stable open one, from whose structure it wasn't started. So a lower form or spin of it may have been missed, and its energy and levels aren't settled. The hybrid ran only on its structures, so a level beside a charge of +1 isn't settled here either.", "As the Fermi level rises through the gap, the defect's charge seems to go from +3 to +2, then −1. (+3/+2) lies 1.44 eV above the valence-band top and 3.55 eV below the conduction-band bottom. (+2/−1) isn't settled, and came out 1.77 eV above the valence-band top and 3.22 eV below the conduction-band bottom. It takes more than one electron at once (negative U), and there the charge +1 lies 0.77 eV higher and 0 lies 0.31 eV higher.", "Counting from the valence-band top, the study from r²SCAN's energies, in the same gap, has (+3/+2) at 1.50 eV; (+2/−1) at 1.72 eV. Not all of that study's levels are settled.", "At a charge of −1, it has 1 Se at 1.78 Å, where O had 1 Se at 1.76 Å, and lies 0.3 Å off the site. At a charge of +2, with one unpaired electron and 91% of the atoms' spin on one O and one N, it has 1 O at 1.27 Å and 1 Se at 1.94 Å, where O had 1 Se at 1.76 Å, and lies 0.5 Å off the site, and one O atom has moved 1.9 Å towards the defect's site. At a charge of +3, it has 1 O at 1.16 Å, where O had 1 Se at 1.76 Å, and lies 1.1 Å off the site, and one Se atom has moved 1.6 Å off its site.", "The remaining notes are on the crystal's structure and ground state.", "The ground state's band edges weren't searched for again with spin–orbit coupling, so its gap with that may be too wide.", "Without spin–orbit coupling, a wide gap in r²SCAN of an oxide of Bi is typically within about 10% of the measured edge of absorption."]}, "run_times": {"this_property": ["Our DFT code, r²SCAN single point (30 atoms, 3×3×3 k-mesh): 13 s on 4 vCPUs (AMD EPYC 9R45).", "Our DFT code, HSE06 single point with band energies (30 atoms, 16 k-points, bands at 3 k-points): 1.7 min on 16 vCPUs (AMD EPYC).", "Our DFT code, r²SCAN single point with band energies (30 atoms, 48 k-points, bands at 4 k-points): 16 s on 4 vCPUs (AMD EPYC 9R45).", "Our DFT code, r²SCAN DFPT Γ-point phonons, permittivity and Born charges with their ground state (30 atoms, 3×3×3 k-mesh, 3×3×3 k-mesh for the density and further k-points of its own for the field's response): 75 s on 16 vCPUs (AMD EPYC).", "pydefect, finite-size charge corrections, 23 runs: 2 to 3 s each on 4 vCPUs, summing to 53 s.", "Its runs, timed or not, include those on the perfect crystal, and the semilocal search for the defect's structures."]}}